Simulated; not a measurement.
{"formula": "Ca3V2O7", "space_group": "Cm", "property": "electric field gradients and quadrupole couplings", "method": {"name": "r²SCAN+U (U = 1 eV on V)", "program": "dft", "known_error": "In our tests on 74 crystals, none a known magnet or with a U, 83 quadrupole couplings lay typically 10% from the measured ones, but small ones can be far off, and in four salts with nearly degenerate d orbitals Fe's Mössbauer splittings were mostly 1.6 to 3 times too large."}, "notes": ["The gradients are for atoms at rest. Vzz is the tensor's principal value of largest size. A coupling is the size of eQVzz/h, for the isotope's tabulated quadrupole moment Q (Stone, IAEA, INDC(NDS)-0833, 2021). A site's number counts its element's sites in the structure's order.", "The gradients are those of the magnetic state, whose order, uneven filling of the orbitals or slight distortion can give a site a gradient or an asymmetry that the structure's symmetry forbids. Where it makes a site's atoms differ, the largest is given. An NQR line leaves out the hyperfine field of that order, which would split it.", "The remaining notes are on the crystal's structure and ground state.", "r²SCAN+U can choose the wrong magnetic order, or give one to a crystal that really has none.", "A U can give moments to a compound with one d electron that really has none, as it does the metal SrVO₃, and VO₂, whose ions really pair.", "With a U, an order of the d orbitals can distort a crystal far more than it really does."], "caution": "Some of these results are doubtful; see the notes after them.", "values": {"sites": {"Ca1": {"Vzz_1e21_V_per_m2": -1.84, "asymmetry": 0.69, "isotope": "43Ca", "quadrupole_coupling_size_MHz": 1.81, "highest_NQR_line_MHz": 0.369}, "Ca2": {"Vzz_1e21_V_per_m2": -1.71, "asymmetry": 0.74, "isotope": "43Ca", "quadrupole_coupling_size_MHz": 1.69, "highest_NQR_line_MHz": 0.342}, "Ca3": {"Vzz_1e21_V_per_m2": -3.1, "asymmetry": 0.85, "isotope": "43Ca", "quadrupole_coupling_size_MHz": 3.06, "highest_NQR_line_MHz": 0.605}, "Ca4": {"Vzz_1e21_V_per_m2": 3.02, "asymmetry": 0.98, "isotope": "43Ca", "quadrupole_coupling_size_MHz": 2.98, "highest_NQR_line_MHz": 0.572}, "V1": {"Vzz_1e21_V_per_m2": 7.41, "asymmetry": 0.1, "Vzz_axis": "at 32° to its shortest bond (to O)", "isotope": "51V", "quadrupole_coupling_size_MHz": 9.32, "highest_NQR_line_MHz": 2.0}, "V2": {"Vzz_1e21_V_per_m2": 7.59, "asymmetry": 0.12, "isotope": "51V", "quadrupole_coupling_size_MHz": 9.54, "highest_NQR_line_MHz": 2.04}, "O1": {"Vzz_1e21_V_per_m2": 2.76, "asymmetry": 0.39, "isotope": "17O", "quadrupole_coupling_size_MHz": 1.71, "highest_NQR_line_MHz": 0.499}, "O2": {"Vzz_1e21_V_per_m2": 2.75, "asymmetry": 0.39, "isotope": "17O", "quadrupole_coupling_size_MHz": 1.7, "highest_NQR_line_MHz": 0.498}, "O3": {"Vzz_1e21_V_per_m2": -1.41, "asymmetry": 0.46, "isotope": "17O", "quadrupole_coupling_size_MHz": 0.87, "highest_NQR_line_MHz": 0.251}, "O4": {"Vzz_1e21_V_per_m2": 4.27, "asymmetry": 0.31, "isotope": "17O", "quadrupole_coupling_size_MHz": 2.64, "highest_NQR_line_MHz": 0.778}, "O5": {"Vzz_1e21_V_per_m2": 4.17, "asymmetry": 0.62, "isotope": "17O", "quadrupole_coupling_size_MHz": 2.58, "highest_NQR_line_MHz": 0.726}, "O6": {"Vzz_1e21_V_per_m2": 4.2, "asymmetry": 0.36, "isotope": "17O", "quadrupole_coupling_size_MHz": 2.6, "highest_NQR_line_MHz": 0.761}, "O7": {"Vzz_1e21_V_per_m2": 4.3, "asymmetry": 0.54, "isotope": "17O", "quadrupole_coupling_size_MHz": 2.66, "highest_NQR_line_MHz": 0.761}, "O8": {"Vzz_1e21_V_per_m2": -1.24, "asymmetry": 0.48, "isotope": "17O", "quadrupole_coupling_size_MHz": 0.768, "highest_NQR_line_MHz": 0.221}}}, "structure": {"cell": {"a": 5.411, "b": 18.909, "c": 5.419, "beta": 90.22}, "sites": [["Ca", "2a", 0, 0, 0], ["Ca", "2a", 0.4846, 0, 0.5001], ["Ca", "4b", 0.001, 0.1842, 0.9358], ["Ca", "4b", 0.4817, 0.1842, 0.4367], ["V", "4b", 0.4898, 0.4004, 0.4637], ["V", "4b", 0.4926, 0.0995, 0.9645], ["O", "2a", 0.5592, 0, 0.9596], ["O", "2a", 0.925, 0, 0.4532], ["O", "4b", 0.0535, 0.1968, 0.4839], ["O", "4b", 0.211, 0.389, 0.6861], ["O", "4b", 0.2121, 0.0846, 0.7478], ["O", "4b", 0.2722, 0.0849, 0.2475], ["O", "4b", 0.2738, 0.3897, 0.1859], ["O", "4b", 0.4316, 0.1967, 0.9781]], "relaxed_in": "r²SCAN+U (U = 1 eV on V)", "starting_structure": "a calculated one from the Materials Project"}, "ground_state": {"method": "r²SCAN+U", "program": "dft", "energy_above_hull_meV_per_atom": 10, "magnetic_order": "antiferromagnetic"}, "notes_on_the_results": {"notes": ["By Löwdin's projections, V1's d orbitals hold 3.19 electrons, and dxy + dx²−y² − (dxz + dyz)/2 − dz² is +0.55, with z along the axis of Vzz; V2's d orbitals hold 3.18 electrons, and dxy + dx²−y² − (dxz + dyz)/2 − dz² is +0.56, with z along the axis of Vzz. These counts move charge from anions to cations, so they compare only between sites with like neighbours, and to about 0.03 electron. A positive imbalance makes Vzz more positive, but uneven p orbitals, which aren't counted, often outweigh it.", "Where the asymmetry is near 1, Vzz's sign and axis say little.", "The remaining notes are on the crystal's structure and ground state.", "The crystal's structure is within 0.1 Å of space group Cmc2_1.", "The crystal's relaxation began in space group Cmc2_1 with 24 atoms in the primitive cell, and didn't keep that symmetry.", "The electrons with a U may settle in several states, and this is the lowest that a search found in this cell."]}, "run_times": {"this_property": ["r²SCAN+U single point with electric field gradients (48 atoms, 96 k-points, spin-polarised): 4.0 min on 16 vCPUs (AMD EPYC).", "r²SCAN+U single point (48 atoms, 96 k-points, spin-polarised): 6.4 min on 16 vCPUs (AMD EPYC).", "Together these used 2.8 vCPU-hours."]}}